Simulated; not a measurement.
{"material": "amorphous SiO₂/largely crystalline HfO₂ with an oxide layer of 50% Be and 50% V", "family": "dipole layers between amorphous silica and largely crystalline hafnia", "design": {"dopant": "V", "codopant": "Be", "share": 50}, "added_cations_1e14_per_cm2": {"Be": 3.63, "V": 3.63}, "method": "Learned potentials made this structure. NEP89 quenched the two films, and PET-MAD relaxed them, and then, with every mass set to 25 u, melted the middle of the stack at 5000 K, held it at 3200 K for 4.5 ps, cooled it to 1400 K in 9 ps and then to 100 K, and relaxed it. r²SCAN at 500 eV (PAW, Γ point, dipole correction) then relaxed it for up to 12 steps, towards 0.12 eV/Å. Atoms tagged 0 stayed where the potentials put them, and those tagged 2 moved as one body. The undoped stacks' and crystalline oxides' values were calculated beforehand in the DFT code, with the same PAW files. A threshold shift is the vacuum step of a blank, which is the same stack with a layer of HfO₂, less this stack's.", "check_against_measurements": "This method missed its check: for six elements, differences between mean shifts were 0.32 V off, where 0.25 was allowed and predicting no change gives 0.44. That supports a large change's direction, and not its size. The other quantities are unchecked. No measured shift was compared for Be. No measured shift was compared for V.", "limits": "There is no silicon channel, gate metal or fixed charge, and the layer was put at the interface by hand. The potentials have no explicit long-range electrostatics. PET-MAD's energies favour large dipoles more than r²SCAN's do, so it probably exaggerates differences between layers. The slab's free faces can set its gap. The melt's height is fixed by an assumed volume for each oxide, which the added thickness mostly repeats.", "note": "This is one small glass. Its step scatters from glass to glass by 0.6 to 1.2 V, depending on the layer, so only the mean of many is a prediction. A state's shares are as the DFT code divides it among the atoms, and another division would give other shares.", "zero_of_the_shifts": "The blank only adds HfO₂ to HfO₂, which should shift nothing, yet its vacuum step lies 0.26 ± 0.05 V from that of the stack with no layer, for an unknown cause. So the zero of these shifts is unsure by about that much, and those from the blank were mostly more negative than the measured ones.", "threshold_shift_of_all_cells_V": {"mean": 0.004, "standard_error": 0.084, "cells": 123, "mean_from_the_stack_with_no_layer": 0.261}, "r2SCAN": {"vacuum_step_hafnia_less_silica_eV": -0.437, "slab_gap_eV": 1.828, "highest_filled_state_shares": {"Si": 0.0, "O": 0.95, "Hf": 0.05, "Be": 0.0, "V": 0.0}, "lowest_empty_state_shares": {"Si": 0.01, "O": 0.27, "Hf": 0.0, "Be": 0.01, "V": 0.71}, "threshold_shift_V": -1.705, "largest_force_left_eV_per_angstrom": 0.461, "dopants": {"Be": {"effective_coordination_number": 2.85, "oxygen_bond_angstrom": 1.547, "share_of_its_oxygens_on_Si": 0.54, "share_of_its_oxygens_on_Hf": 0.23}, "V": {"effective_coordination_number": 3.74, "oxygen_bond_angstrom": 1.702, "share_of_its_oxygens_on_Si": 0.27, "share_of_its_oxygens_on_Hf": 0.33}}, "Si_O_Si_bridges": 43, "oxygens_on_one_Si": 10, "O_O_bonds": 0}, "structure_from_the_learned_potentials": {"cell_angstrom": [10.5, 10.5, 29.0], "elements": "Si Si O O O Si O Si Si O O Si O O Si O O O O O O Si O O Si Si Si Si O O O Si O O O O Si O Si O O O O O Si O O O Si O O Si O Si O O Si O O O Si O Si O O O O O Si O Si O Hf O Hf O O O O O O O O O Hf Hf Hf Hf O O O O O O O Hf Hf Hf O O O O O Hf Hf O O O O Hf O Hf O O O Hf O Hf Hf O Hf O O Hf O O O O Hf Hf Hf O Hf O O O O O Hf O Hf O O O Be O O V O O O O Be O O V O Be O Be O O O O V V", "tags": "1101001110111000010010110100001001100010000000110111110001011111001110111111111111212121212221121122212222212222121221221212122121211121211112221111111111111111111111", "positions_angstrom": [[9.308, 5.44, 12.334], [5.73, 7.535, 9.625], [6.332, 1.3, 5.307], [2.578, 6.201, 12.245], [5.314, 8.679, 8.514], [4.929, 1.329, 6.161], [4.18, 2.081, 11.659], [7.4, 4.071, 10.565], [7.505, 1.533, 12.104], [9.841, 3.925, 7.034], [4.258, 3.982, 13.559], [9.987, 2.473, 13.093], [1.796, 3.718, 11.426], [1.359, 10.039, 5.554], [8.41, 9.022, 7.501], [3.289, 8.158, 5.734], [5.456, 6.79, 6.53], [8.015, 5.333, 11.37], [3.045, 9.826, 7.747], [9.927, 9.384, 7.072], [4.51, 6.59, 10.117], [8.284, 3.799, 7.496], [2.11, 1.312, 10.291], [8.681, 1.425, 13.248], [10.483, 0.13, 6.199], [8.749, 7.436, 14.726], [7.74, 1.018, 6.081], [6.879, 6.454, 7.225], [4.402, 2.863, 6.241], [0.426, 1.409, 7.069], [7.967, 2.658, 11.095], [3.821, 6.833, 6.513], [3.861, 0.31, 5.47], [2.401, 10.434, 19.791], [4.441, 5.828, 15.478], [8.003, 7.577, 6.896], [0.567, 2.962, 7.46], [3.082, 6.84, 7.991], [1.096, 2.539, 10.546], [7.867, 2.301, 7.068], [8.279, 9.181, 9.093], [9.19, 0.723, 5.328], [6.716, 6.516, 8.844], [3.444, 5.372, 5.886], [4.472, 10.071, 8.52], [1.948, 3.514, 6.886], [7.119, 3.732, 15.216], [4.255, 10.428, 10.09], [2.856, 9.693, 6.116], [0.085, 5.738, 11.431], [5.818, 4.035, 11.133], [3.454, 5.824, 9.142], [6.522, 8.261, 10.823], [5.041, 3.236, 12.356], [8.104, 3.951, 9.088], [0.556, 2.949, 9.078], [3.469, 4.04, 6.836], [7.138, 0.228, 11.255], [7.447, 10.14, 6.863], [9.197, 6.66, 13.385], [3.491, 4.646, 14.948], [2.002, 0.19, 15.27], [1.644, 5.341, 11.314], [0.291, 9.811, 13.362], [3.98, 4.497, 8.341], [5.157, 0.792, 7.694], [2.029, 5.581, 9.784], [6.296, 2.282, 13.052], [3.376, 0.794, 11.129], [7.414, 4.981, 6.8], [7.787, 9.288, 10.668], [8.979, 9.022, 11.667], [0.896, 6.293, 16.323], [6.826, 0.982, 15.233], [9.5, 8.832, 18.367], [2.338, 8.204, 14.005], [9.437, 7.761, 20.078], [7.293, 5.07, 17.676], [7.763, 7.686, 18.138], [1.088, 2.048, 17.487], [2.499, 5.091, 19.8], [6.148, 10.458, 19.515], [2.446, 9.452, 23.684], [2.547, 7.447, 16.66], [2.444, 2.768, 22.159], [4.225, 0.887, 19.558], [5.943, 8.017, 22.164], [5.906, 3.583, 18.456], [4.194, 6.614, 21.678], [5.957, 2.445, 20.112], [9.445, 9.448, 23.689], [7.693, 9.136, 21.872], [2.443, 1.392, 23.631], [9.421, 5.198, 19.641], [1.092, 4.944, 17.733], [4.196, 0.103, 23.256], [0.694, 6.035, 19.627], [7.814, 1.308, 19.549], [2.444, 6.642, 23.634], [0.694, 9.135, 21.869], [0.697, 6.615, 21.678], [2.548, 7.672, 19.903], [0.694, 3.886, 21.866], [5.944, 2.769, 22.159], [7.695, 0.101, 23.257], [2.442, 4.2, 23.685], [7.692, 6.616, 21.678], [5.897, 7.748, 20.032], [4.193, 1.364, 21.675], [7.694, 5.352, 23.258], [0.696, 1.364, 21.673], [9.444, 2.768, 22.158], [4.68, 7.311, 17.882], [5.945, 4.197, 23.688], [0.738, 9.946, 17.986], [4.194, 5.352, 23.26], [7.695, 1.364, 21.674], [6.0, 8.841, 18.283], [0.695, 5.351, 23.257], [9.444, 6.639, 23.632], [0.684, 1.099, 19.486], [4.194, 3.886, 21.871], [2.295, 2.462, 19.873], [9.444, 8.018, 22.163], [7.918, 10.043, 17.355], [4.197, 9.138, 21.868], [9.444, 1.388, 23.627], [9.871, 0.627, 15.921], [2.445, 8.018, 22.162], [2.408, 8.861, 18.298], [0.695, 0.103, 23.255], [9.348, 10.418, 19.569], [7.773, 6.253, 19.598], [9.543, 2.369, 20.028], [5.944, 9.446, 23.693], [9.979, 7.66, 15.734], [9.445, 4.198, 23.686], [6.044, 5.127, 19.868], [4.271, 6.206, 19.592], [4.295, 2.256, 18.128], [2.62, 3.616, 18.136], [5.945, 1.386, 23.626], [7.695, 3.886, 21.869], [5.941, 6.637, 23.634], [6.818, 2.382, 14.623], [0.501, 7.398, 18.116], [7.489, 6.626, 15.344], [0.763, 1.379, 15.862], [9.484, 4.013, 13.101], [4.265, 4.795, 18.066], [9.514, 5.014, 15.992], [2.043, 5.56, 14.663], [9.317, 9.432, 13.05], [8.316, 9.016, 14.333], [3.0, 3.547, 15.997], [1.903, 9.784, 13.748], [0.498, 2.344, 14.356], [3.996, 6.8, 16.568], [2.905, 10.451, 12.446], [2.386, 6.691, 13.617], [4.153, 9.86, 18.083], [7.39, 2.356, 17.964], [6.029, 9.071, 16.012], [0.023, 1.993, 11.642], [7.357, 9.979, 15.728], [7.861, 5.032, 16.06]]}, "structure_after_r2SCAN": {"cell_angstrom": [10.5, 10.5, 29.0], "elements": "Si Si O O O Si O Si Si O O Si O O Si O O O O O O Si O O Si Si Si Si O O O Si O O O O Si O Si O O O O O Si O O O Si O O Si O Si O O Si O O O Si O Si O O O O O Si O Si O Hf O Hf O O O O O O O O O Hf Hf Hf Hf O O O O O O O Hf Hf Hf O O O O O Hf Hf O O O O Hf O Hf O O O Hf O Hf Hf O Hf O O Hf O O O O Hf Hf Hf O Hf O O O O O Hf O Hf O O O Be O O V O O O O Be O O V O Be O Be O O O O V V", "tags": "1101001110111000010010110100001001100010000000110111110001011111001110111111111111212121212221121122212222212222121221221212122121211121211112221111111111111111111111", "positions_angstrom": [[9.417, 5.193, 12.313], [5.713, 7.523, 9.617], [6.332, 1.3, 5.307], [2.38, 6.059, 12.194], [5.314, 8.679, 8.514], [4.929, 1.329, 6.161], [4.171, 1.802, 11.751], [7.482, 3.878, 10.586], [7.729, 1.354, 12.044], [9.841, 3.925, 7.034], [4.513, 3.712, 13.454], [10.192, 2.291, 13.138], [1.91, 3.56, 11.329], [1.359, 10.039, 5.554], [8.41, 9.022, 7.501], [3.289, 8.158, 5.734], [5.456, 6.79, 6.53], [7.982, 5.087, 11.567], [3.045, 9.826, 7.747], [9.927, 9.384, 7.072], [4.496, 6.571, 10.121], [8.284, 3.799, 7.496], [2.152, 1.175, 10.195], [8.794, 1.357, 13.323], [10.483, 0.13, 6.199], [9.103, 6.895, 14.841], [7.74, 1.018, 6.081], [6.879, 6.454, 7.225], [4.402, 2.863, 6.241], [0.426, 1.409, 7.069], [8.175, 2.482, 11.027], [3.821, 6.833, 6.513], [3.861, 0.31, 5.47], [2.908, 9.577, 19.779], [4.852, 5.257, 15.481], [8.003, 7.577, 6.896], [0.567, 2.962, 7.46], [3.082, 6.84, 7.991], [1.146, 2.398, 10.493], [7.867, 2.301, 7.068], [8.279, 9.181, 9.093], [9.19, 0.723, 5.328], [6.716, 6.516, 8.844], [3.444, 5.372, 5.886], [4.472, 10.071, 8.52], [1.948, 3.514, 6.886], [7.641, 3.028, 15.187], [4.331, 10.348, 10.086], [2.856, 9.693, 6.116], [-0.006, 5.366, 11.149], [5.9, 3.668, 11.033], [3.452, 5.816, 9.134], [6.526, 8.177, 10.832], [5.21, 2.87, 12.306], [8.104, 3.951, 9.088], [0.556, 2.949, 9.078], [3.469, 4.04, 6.836], [7.432, 0.013, 11.285], [7.447, 10.14, 6.863], [9.642, 6.449, 13.35], [3.848, 4.154, 14.913], [2.262, -0.216, 15.059], [1.597, 5.153, 11.194], [0.489, 9.032, 13.339], [3.98, 4.497, 8.341], [5.157, 0.792, 7.694], [2.018, 5.508, 9.707], [6.464, 1.937, 12.953], [3.352, 0.598, 11.106], [7.414, 4.981, 6.8], [7.891, 9.057, 10.674], [9.067, 8.523, 11.577], [1.317, 5.64, 16.312], [7.082, 0.343, 15.083], [9.998, 8.011, 18.237], [2.832, 7.814, 13.993], [9.943, 6.907, 19.97], [7.814, 4.308, 17.602], [8.241, 6.908, 18.04], [1.564, 1.36, 17.429], [3.02, 4.208, 19.7], [6.667, 9.632, 19.434], [2.992, 8.53, 23.601], [2.954, 6.863, 16.542], [2.99, 1.846, 22.075], [4.711, 0.111, 19.462], [6.489, 7.095, 22.081], [6.44, 2.754, 18.365], [4.74, 5.692, 21.595], [6.461, 1.592, 20.006], [9.991, 8.527, 23.606], [8.24, 8.214, 21.788], [2.989, 0.47, 23.548], [9.942, 4.356, 19.513], [1.653, 4.238, 17.616], [4.742, -0.819, 23.173], [1.212, 5.192, 19.556], [8.332, 0.471, 19.46], [2.99, 5.721, 23.551], [1.24, 8.214, 21.785], [1.243, 5.693, 21.594], [3.06, 6.786, 19.865], [1.24, 2.964, 21.783], [6.49, 1.847, 22.076], [8.241, -0.82, 23.174], [2.988, 3.279, 23.602], [8.239, 5.694, 21.595], [6.432, 6.874, 19.941], [4.739, 0.443, 21.592], [8.241, 4.43, 23.174], [1.243, 0.442, 21.59], [9.99, 1.846, 22.075], [5.029, 6.596, 17.872], [6.492, 3.275, 23.604], [1.254, 9.168, 17.915], [4.74, 4.43, 23.176], [8.242, 0.442, 21.591], [6.476, 8.039, 18.238], [1.241, 4.43, 23.173], [9.991, 5.717, 23.548], [1.204, 0.25, 19.406], [4.741, 2.964, 21.787], [2.885, 1.577, 19.752], [9.99, 7.096, 22.079], [8.329, 9.313, 17.219], [4.744, 8.217, 21.784], [9.99, 0.466, 23.544], [10.244, 0.161, 15.882], [2.992, 7.097, 22.078], [2.924, 8.07, 18.311], [1.241, -0.819, 23.171], [9.828, 9.571, 19.436], [8.302, 5.44, 19.511], [10.088, 1.494, 19.949], [6.49, 8.524, 23.61], [10.299, 7.089, 15.896], [9.991, 3.277, 23.602], [6.584, 4.28, 19.781], [4.789, 5.353, 19.512], [4.823, 1.468, 17.985], [3.161, 2.842, 18.028], [6.492, 0.464, 23.543], [8.241, 2.964, 21.785], [6.488, 5.716, 23.55], [7.424, 1.706, 14.47], [1.034, 6.629, 18.108], [7.903, 5.91, 15.251], [1.099, 0.953, 15.775], [9.712, 3.837, 13.154], [4.819, 3.999, 17.964], [10.01, 4.403, 15.934], [2.439, 5.08, 14.602], [9.562, 8.517, 12.961], [8.597, 8.414, 14.392], [3.386, 2.951, 15.862], [2.109, 9.272, 13.644], [0.721, 2.036, 14.342], [4.39, 6.256, 16.498], [2.858, 10.088, 12.265], [2.669, 6.296, 13.625], [4.641, 9.106, 18.048], [7.953, 1.575, 17.888], [6.313, 8.38, 15.997], [0.14, 1.816, 11.65], [7.597, 9.358, 15.679], [8.348, 4.338, 15.995]]}, "run_times": ["melt and quench of 2 cells with the learned potential PET-MAD, 64 runs (166 atoms): 1,975 to 5,824 s each on 4 vCPUs (AMD EPYC, Intel Xeon).", "r²SCAN relaxation, 127 runs (166 atoms): 112 to 1,187 s each on 16 vCPUs (AMD EPYC, Intel Xeon).", "HSE06 single point, 4 runs (166 atoms): 580 to 856 s each on 16 vCPUs (AMD EPYC, Intel Xeon)."]}